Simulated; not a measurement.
{"formula": "BaTm2CuO5", "space_group": "Pnma", "property": "relaxed structure and ground state", "method": {"name": "B3LYP", "program": "our DFT code", "in_general": "The crystal is relaxed with density functional theory in our DFT code, a plane-wave PAW code, using B3LYP, a hybrid functional that was fitted to molecules, with a fifth of exact exchange, with spin. DFT starts from a learned potential's guess (PET-MAD or PET-OMat) where that lies near the starting structure, and from the starting structure too where the guess goes far. A few collinear magnetic orders are tried wherever a moment survives, and the relaxation keeps the starting symmetry unless such an order lowers it. All this is at 0 K, for perfectly ordered crystals, without zero-point energy, spin–orbit coupling, a Hubbard U or long-range dispersion forces. Here r²SCAN relaxes each crystal first and searches its magnetic orders. B3LYP then relaxes it again on a coarser k-mesh, and its energy is corrected to the usual mesh by the change that r²SCAN shows between the two. In HSE06, where we tested it, that leaves an error of about 2 meV per atom in an insulator, and up to 20 in a metal. Where both functionals give a crystal no moments and a gap of over 0.15 eV, and r²SCAN shows that the coarser mesh displaces its structure, that is corrected in the same way.", "caveats": ["Tm's empty 4f level may really lie below the conduction band, and narrow the gap.", "Holding 4f in the core can leave false steps in formation energy against La and Lu, which keep it in the valence. We haven't measured them in B3LYP. A frozen 4f shell overstates the lanthanides' contraction. In our r²SCAN tests against measured cells, insulators' volumes were typically 2% too large with Pr or Nd and 1 to 2% too small with Dy to Tm, against 0.5% too large with Y, La or Lu.", "Our PAW files hold the 4f electrons of Tm in the core, as those of a trivalent ion, so its 4f moments and levels are left out unless a method treats that shell by name."]}, "notes": ["Tm is calculated as trivalent, with its 4f electrons held in the core, so their moment and levels are left out. Its PAW file is pslibrary's, regenerated by Quantum ESPRESSO 7.5's atomic code with an added f projector that was set by agreement with VASP."], "values": {"volume_Å3_per_atom": 13.63, "density_g_per_cm3": 8.38, "formation_energy_eV_per_atom": -3.011, "band_gap_eV": 3.65, "least_direct_gap_eV": 3.67, "magnetic_order_without_4f_moments": "antiferromagnetic", "net_spin_moment_without_4f_moments_μB_per_formula_unit": 0.0, "largest_atomic_spin_moment_without_4f_moments_μB": 0.67}, "structure": {"cell": {"a": 12.12, "b": 5.646, "c": 7.17}, "sites": [["Ba", "4c", 0.0959, 0.25, 0.0695], ["Tm", "4c", 0.2132, 0.25, 0.6144], ["Tm", "4c", 0.4269, 0.25, 0.8962], ["Cu", "4c", 0.3394, 0.25, 0.2823], ["O", "4c", 0.4, 0.25, 0.5871], ["O", "8d", 0.0694, 0.5045, 0.6581], ["O", "8d", 0.2286, 0.0031, 0.3571]], "relaxed_in": "B3LYP", "starting_structure": "a calculated one from the Materials Project", "before_relaxation": {"space_group": "Pnma", "cell": {"a": 12.129, "b": 5.649, "c": 7.139}, "sites": [["Ba", "4c", 0.0961, 0.25, 0.0691], ["Tm", "4c", 0.213, 0.25, 0.6134], ["Tm", "4c", 0.4261, 0.25, 0.8972], ["Cu", "4c", 0.3392, 0.25, 0.2818], ["O", "4c", 0.3989, 0.25, 0.5869], ["O", "8d", 0.0682, 0.5034, 0.6592], ["O", "8d", 0.2277, 0.0021, 0.3574]]}}, "notes_on_the_results": {"notes": ["Relaxed BaTm₂CuO₅: space group Pnma, 36 atoms in the primitive cell, 13.63 Å³ per atom, 8.38 g/cm³", "Neighbours: Ba has 11 O at 2.63 to 3.30 Å and 2 Cu at 3.29 and 3.32 Å. Tm1 has 7 O at 2.27 to 2.36 Å. Tm2 has 7 O at 2.24 to 2.38 Å and 1 Cu at 2.96 Å. Cu has 5 O (2 at 1.98, 2 at 2.01 and 1 at 2.31 Å) and 2 Tm at 2.83 and 2.96 Å [CuO₅ square pyramid]. O1 has 2 Tm at 2.24 and 2.27 Å, 1 Cu at 2.31 Å and 3 Ba (1 at 2.63 and 2 at 2.83 Å). O2 and O3 have 1 Cu at 1.98 to 2.01 Å, 3 Tm at 2.28 to 2.38 Å and 2 Ba at 2.96 to 3.30 Å. The shortest Tm–Tm distance is 3.28 Å, Ba–Tm 3.56 Å and Ba–Ba 3.79 Å.", "Formation energy: −3.011 eV per atom, from bcc Ba (space group Im-3m), hcp Tm (space group P6_3/mmc, with weak ferrimagnetic 5d moments in B3LYP), fcc Cu (space group Fm-3m) and O₂ molecules.", "Holding 4f in the core can leave false steps in formation energy against La and Lu, which keep it in the valence. We haven't measured them in B3LYP. A frozen 4f shell overstates the lanthanides' contraction. In our r²SCAN tests against measured cells, insulators' volumes were typically 2% too large with Pr or Nd and 1 to 2% too small with Dy to Tm, against 0.5% too large with Y, La or Lu. Tm's empty 4f level may really lie below the conduction band, and narrow the gap.", "Magnetism: antiferromagnetic, with no net moment. Spins are opposed in half of the Cu–Cu pairs at 5.05 Å and in all at 5.65 Å. The spins form alternating (011) layers, 4.4 Å apart. The moments within atomic spheres, whose radii are about 0.4 of each atom's shortest bond and so grow with it, are Cu ±0.67, O2 ±0.08, O3 ±0.08 μB. Tm's 4f moment is left out, since its 4f electrons are held in the core. r²SCAN searched the magnetic orders from 14 collinear starts, and its best with opposed spins was then relaxed in B3LYP, as were parallel spins. In B3LYP it lies 8.8 meV per Cu below them. The hybrid's coarser k-mesh shifts r²SCAN's own difference between the two by 7 meV per Cu, and may shift the hybrid's by much of that. So that difference isn't given as the energy between orders. In r²SCAN itself, the best order with opposed spins lies 11.0 meV per Cu below parallel spins.", "r²SCAN had relaxed the crystal to 13.14 Å³ per atom.", "Band gap (B3LYP): 3.65 eV, indirect. The least direct gap is 3.67 eV. That is in the zone of the magnetic cell, which is twice as large as the crystal's primitive cell and folds its bands. On this structure r²SCAN's gap is 1.58 eV, and direct."]}, "run_times": {"this_calculation": ["The learned potential PET-OMat, first guess at the structure, which DFT may not use (36 atoms): 10 s on 4 vCPUs (AMD EPYC).", "Our DFT code, r²SCAN single point, 24 runs (spin-polarised): from 9 s (36 atoms, 24 k-points, light settings) to 2.1 min (72 atoms, 48 k-points) on 16 vCPUs, summing to 15 min.", "Our DFT code, r²SCAN single point, 2 runs (36 atoms): 14 s (24 k-points, light settings) and 19 s (6 k-points, spin-polarised) on 4 vCPUs (AMD EPYC).", "Our DFT code, r²SCAN relaxation (36 atoms, 48 k-points, spin-polarised, 5 steps): 39 s on 16 vCPUs (Intel Xeon).", "Our DFT code, B3LYP single point, 2 runs (72 atoms, 3 k-points, spin-polarised): 6.7 to 7.8 min each on 32 vCPUs (AMD EPYC).", "Our DFT code, B3LYP single point, 2 runs (36 atoms, 6 k-points, spin-polarised): 4.9 to 6.7 min each on 16 vCPUs (Intel Xeon).", "Our DFT code, PBEsol+U single point, 2 runs (72 atoms, 4 k-points, spin-polarised): 25 to 29 s each on 16 vCPUs (AMD EPYC).", "Our DFT code, PBEsol+U single point, 2 runs (36 atoms, 8 k-points, spin-polarised): 27 to 32 s each on 4 vCPUs (AMD EPYC).", "Our DFT code, PBEsol+U search for the lowest filling of the orbitals, 2 runs (spin-polarised, light settings): 23 s (36 atoms, 8 k-points) and 52 s (72 atoms, 4 k-points) on 4 vCPUs (AMD EPYC).", "Our DFT code, B3LYP relaxation (72 atoms, 3 k-points, spin-polarised, 8 steps): 78 min on 32 vCPUs (Intel Xeon).", "Our DFT code, B3LYP relaxation (36 atoms, 6 k-points, spin-polarised, 7 steps): 14 min on 16 vCPUs (AMD EPYC).", "Our DFT code, r²SCAN single point with band energies, 3 runs (72 atoms, 48 k-points, spin-polarised): from 83 s (bands at 16 k-points) to 3.9 min (bands at 56 k-points) on 16 vCPUs, summing to 8.3 min.", "Our DFT code, B3LYP single point with band energies (72 atoms, 4 k-points, bands at 3 k-points, spin-polarised): 41 min on 32 vCPUs (Intel Xeon).", "Together these used 84 vCPU-hours."]}}